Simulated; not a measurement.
{"formula": "MnPtAl", "space_group": "P6_3/mmc", "property": "orbital make-up of the electronic states", "method": {"name": "r²SCAN, with Löwdin's projections of the states", "program": "our DFT code", "known_error": "In our tests on 61 crystals, our DFT code and VASP agreed within 0.05 eV on a centre and 1 point on a share nine times in ten, but another choice of orbitals often changes a share by 10 to 60% of itself, and typically moves a centre by 0.1 eV, or by 0.3 for an early metal's d and 0.7 for a metal's p."}, "notes": ["Our DFT code projects the states on free atoms' orbitals, made orthogonal by Löwdin's method, and our own script averages over energy, so counts and shares are approximate.", "A shell's centre is the mean energy of the middle 80% of its filled states, over all its element's atoms, and its marks are the means around their 10% and 90% points. Its count includes its share of the bonds, so a formally empty shell has one too.", "Energies are from the Fermi level, and states are counted down to −12 eV, or −17 for Al 3p. A shell may have gaps between its marks, so its centre is a mean and needn't be a level. Weight in a distant band can pull a mark far out, and the centre too.", "Densities of states are of both spins, and are converged to about 5%, except beside narrow peaks and in dips. Those at the Fermi level are averaged over about 0.1 eV, so beside a steep edge they take in its tail.", "The rest of the states lies in shells that aren't named, such as most elements' outer s, or in no orbital, as between the atoms. Most metals' empty p shells aren't projected on, so their neighbours' counts and shares take in part of that weight.", "These states are calculated without spin–orbit coupling, which would split Pt 5d.", "The remaining notes are on the crystal's structure and ground state.", "r²SCAN can give a metal moments that are too large, or that the real one lacks, and can choose the wrong order.", "r²SCAN's large moments on Mn made several metals' volumes over 5% too large in our tests."], "caution": "The crystal's structure or ground state is in some doubt; see the notes after the results.", "structure": {"cell": {"a": 4.33, "c": 5.504}, "sites": [["Mn", "2a", 0, 0, 0], ["Pt", "2c", "1/3", "2/3", 0.25], ["Al", "2d", "1/3", "2/3", 0.75]], "relaxed_in": "r²SCAN", "starting_structure": "a calculated one from the Open Quantum Materials Database"}, "values": {"filled_shells": {"Mn 3d": {"electrons_per_atom": 5.5, "centre_eV": -3.2, "lower_mark_eV": -5.2, "upper_mark_eV": -1.4}, "Pt 5d": {"electrons_per_atom": 9.1, "centre_eV": -4.08, "lower_mark_eV": -5.8, "upper_mark_eV": -2.2}, "Al 3p": {"electrons_per_atom": 2.5, "centre_eV": -3.96, "lower_mark_eV": -7.4, "upper_mark_eV": -0.7}}, "states_at_the_fermi_level_per_eV_per_atom": 0.31, "mean_states_per_eV_per_atom_in_ranges_from_the_fermi_level": {"−1.5 to 0 eV": 0.42, "−0.3 to 0 eV": 0.34, "0 to 0.3 eV": 0.32, "0 to 1.5 eV": 0.44}, "shares_at_the_fermi_level_percent": {"Al 3p": 32, "Mn 3d": 29, "Pt 5d": 19, "the rest": 20}, "states_at_the_fermi_level_per_eV_per_atom_of_its_element": {"Mn 3d": 0.27, "Pt 5d": 0.18, "Al 3p": 0.3}}, "ground_state": {"method": "r²SCAN", "program": "our DFT code", "energy_above_hull_meV_per_atom": 0, "magnetic_order": "ferromagnetic", "kind_of_order_is_decided_in_this_method": false}, "notes_on_the_results": {"notes": ["Within 1.5 eV of the Fermi level the density of states, per eV and atom and averaged over about 0.1 eV, is highest (0.73) at +0.85 eV. It stays above half of that from +0.53 to +1.08 eV. Within 1.5 eV of the Fermi level it is lowest (0.31) at +1.15 eV.", "The remaining notes are on the crystal's structure and ground state.", "The crystal's relaxation began in space group Pnma with 12 atoms in the primitive cell, and ended within 0.03 Å of the higher symmetry of space group P6_3/mmc.", "The magnetic order is undecided, since the lowest states are too close to rank with confidence."]}, "run_times": {"this_property": ["Our DFT code, r²SCAN single point with density of states (12 atoms, 280 k-points, 1,620-point k-mesh for the density of states, spin-polarised): 93 s on 16 vCPUs (Intel Xeon)."]}}